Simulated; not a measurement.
{"formula": "SrAgP", "space_group": "I4_1md", "property": "effective masses", "method": {"name": "r²SCAN without spin–orbit coupling or phonons, as the bare bands' conductivity masses, averaged over each edge's carriers at 300 K", "program": "The DFT code and BoltzTraP2 26.3.1"}, "notes": ["A carrier's mass is the harmonic mean over directions.", "The distance to the next band is the least at one k-point, among the states within 0.1 eV of the edge.", "Coordinates of k are in the reciprocal axes of the conventional cell."], "caution": "Some of these results are doubtful; see the notes after them.", "structure": {"cell": {"a": 4.324, "c": 15.198}, "sites": [["Sr", "4a", 0, 0, 0], ["Ag", "4a", 0, 0, 0.4161], ["P", "4a", 0, 0, 0.5823]], "relaxed_in": "r²SCAN", "starting_structure": "a calculated one from the Alexandria database"}, "values": {"electron_mass_mₑ": 0.94, "electron_masses_by_direction_mₑ": {"in the ab plane": 0.63, "along c": 34}, "electron_density_of_states_mass_mₑ": 3.3, "effective_density_of_conduction_states_at_300_K_per_cm3": 1.5e+20, "conduction_bottom_at": "zone-boundary point k = (0.5, 0.5, 0)", "distance_to_the_next_conduction_band_eV": 0.0, "hole_mass_mₑ": 0.52, "hole_masses_by_direction_mₑ": {"in the ab plane": 0.43, "along c": 0.85}, "hole_density_of_states_mass_mₑ": 1.6, "effective_density_of_valence_states_at_300_K_per_cm3": 5.1e+19, "valence_top_at": "near k = (0.4, 0, 1)", "distance_to_the_next_valence_band_eV": 0.53}, "ground_state": {"method": "r²SCAN", "program": "dft", "energy_above_hull_meV_per_atom": 61, "magnetic_order": "none"}, "notes_on_the_results": {"notes": ["Two bands meet at the conduction bottom, to within 5 meV.", "The gap of these bands, 0.27 eV, is well under HSE06's with spin–orbit coupling, 0.55, so their edges may be other states than the real ones, or have other shapes.", "The remaining notes are on the crystal's structure and ground state.", "The crystal lies 61 meV per atom above another structure of this formula, a measured one (COD 7209350) in space group P6_3/mmc.", "In r²SCAN, a gap as narrow as this crystal's is often half the real one, or less."], "on_the_method": {"known_error": "These bands' gap is far from HSE06's, which our tests don't cover, and a light band's mass can then be off by a factor of two or more."}}, "run_times": {"this_property": ["r²SCAN single point with band energies, 5 runs (6 atoms, 147 k-points): from 12 s (bands at 2 k-points) to 63 s (bands at 224 k-points) on 4 vCPUs (Intel Xeon), summing to 2.9 min.", "r²SCAN single point with band energies, 2 runs (6 atoms, 147 k-points, bands at 320 k-points): 10 to 17 s each on 16 vCPUs.", "BoltzTraP2, band interpolation and Boltzmann transport (6 atoms, 4 bands, 740 irreducible k-points): 23 s on 4 vCPUs (AMD EPYC).", "Together these used 20 vCPU-minutes."]}}